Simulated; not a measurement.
{"formula": "Li2PbVCl6", "space_group": "R3", "property": "band gap", "method": {"name": "HSE06, without phonons or spin–orbit coupling, but for the values that name the coupling", "program": "dft", "known_error": "In our tests on 44 magnetic insulators of 3d metals, HSE06 missed the measured gap, mostly an edge of absorption, by 0.7 eV on average, and was usually too wide."}, "notes": ["Whether the gap is direct is judged in the zone of the magnetic cell, which is twice as large as the crystal's primitive cell and folds its bands.", "Excitations within a partly filled d shell can absorb light far below this gap.", "That is with the moments along c, and is only an estimate, since a magnet's band edges may be other states in the two methods.", "The remaining notes are on the crystal's structure and ground state.", "r²SCAN+U can choose the wrong magnetic order, or give one to a crystal that really has none."], "caution": "The crystal's structure or ground state is in some doubt; see the notes after the results.", "structure": {"cell": {"a": 6.587, "c": 18.092}, "sites": [["Li", "3a", 0, 0, 0], ["Li", "3a", 0, 0, 0.4863], ["Pb", "3a", 0, 0, 0.1975], ["V", "3a", 0, 0, 0.6848], ["Cl", "9b", 0.0011, 0.3327, 0.756], ["Cl", "9b", 0.0168, 0.6182, 0.2646]], "relaxed_in": "r²SCAN+U (U = 1 eV on V)", "starting_structure": "a calculated one from the Alexandria database"}, "values": {"band_gap_eV": 3.78, "gap_type": "indirect", "least_direct_gap_eV": 3.81, "band_gap_with_spin_orbit_eV": 3.12, "sizes_of_the_largest_moments_within_atomic_spheres_μB": {"V": 2.51}}, "ground_state": {"method": "r²SCAN+U", "program": "dft", "energy_above_hull_meV_per_atom": 45, "band_gap_eV": 3.0, "band_gap_with_spin_orbit_eV": 2.34, "magnetic_order": "antiferromagnetic", "kind_of_order_is_decided_in_this_method": false}, "notes_on_the_results": {"notes": ["The gap with spin–orbit coupling is HSE06's, less the 0.66 eV that the coupling takes from the gap in r²SCAN+U on this structure.", "The remaining notes are on the crystal's structure and ground state.", "The magnetic order is undecided, since the lowest states are too close to rank with confidence.", "The gap depends on the order: in r²SCAN+U and on the same k-points, another state, with a net moment of 3.0 μB per formula unit, has a gap that is 0.19 eV narrower."]}, "run_times": {"this_property": ["HSE06 single point with band energies (20 atoms, 16 k-points, bands at 2 k-points, spin-polarised): 81 s on 16 vCPUs (Intel Xeon)."]}}